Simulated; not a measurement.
{"material": "amorphous Al₁O₁.₂₉N₀.₁₄ on monolayer MoSe₂", "family": "amorphous insulators on monolayer channels", "design": {"channel": "MoSe2", "host": "Al", "guest": null, "share": 0.4, "nitrogen": 0.1}, "what": "one periodic stack of amorphous Al₁O₁.₂₉N₀.₁₄ and monolayer MoSe₂, with two interfaces", "formula": "Al61Mo12H8N9O82Se24", "method": "A stack is periodic, with one perfect trigonal prismatic sheet of 12 formula units between the two faces of a film of the insulator. The film was melted and quenched alone by the learned potential PET-MAD, with every mass set to 25 u, and four hydrogens on each face, which extra anions balance (two H₂O in an oxide). Restraints kept it within 21 Å, the anions apart, and each hydrogen on an anion near its face. That potential, with D3's dispersion, laid the sheet on the film and set the stack's height. Then r²SCAN+rVV10 relaxed its atoms for up to about eight steps at Γ, and r²SCAN at one other k-point lined up the sheet and the film's middle by the potentials at their atoms. The insulator's edges are medians over 6 cells of the glass alone, which PET-MAD quenched and r²SCAN relaxed. They are from PBE0 with 1/ε∞ of exact exchange, in one snapshot of PET-MAD's zero-point and 300 K vibrations. The sheet is cut from the 2H crystal, as r²SCAN+rVV10 relaxes that. Its edges are the free sheet's in HSE06, each moved as spin–orbit coupling moves r²SCAN's. The code is our DFT code, but for the crystal, the spin–orbit shifts and the glass's ε∞, which are VASP's.", "check_against_measurements": {"summary": "This method failed its check, against 20 barriers for holes by photoemission on MoS₂ and WS₂ of one or more layers. A change of insulator was 1.31 eV off (root mean square), where 0.5 was allowed and predicting no change gives 1.28. The values were 1.0 eV off, and the worst, one each of TiO₂ and ZnO, 2.5 eV. Three changes of channel on silica were 0.95 eV off, against 0.57. Six conduction edges by internal photoemission were from 0.4 eV too low to 1.4 eV too high. These figures are from before hydrogen was tethered to the anions in the melt. The channel's gap, which the barrier for electrons subtracts, is unchecked, as are the density, the permittivity and the bonds.", "properties": {}}, "caveats": ["The barriers rest on the dipoles of the film's faces, which the potential and the assumed amount of hydrogen set, and the standard errors leave that out. The potential feels no long-range field, and nothing keeps a film unpolarised. So a stack's barriers are for the film's middle, between faces whose own can differ by 2 eV. An insulator that is grown on a sheet may meet it quite differently, and its screening of the sheet's gap isn't included.", "A stack has a gap if r²SCAN gives it over 0.3 eV at its one k-point. The others are averaged in, and the mean is unsound if they are the majority.", "By our own rule, a cell is partly crystallised if its cations' strongest Bragg peak is over half a perfect crystal's. Glassy ones have 0.15 to 0.4 of it, and some lie between.", "The hybrid's gaps of these glasses can miss those of real films by about 2 eV either way. Silica's is 9.9 eV against a measured 8.9 (Afanas'ev and Stesmans, 2000).", "The quick quench leaves defects in some films, such as molecules of water, or silicon with under four anions."], "this_stack": {"electron_barrier_ev": 2.112, "hole_barrier_ev": 2.567, "r2scan_gap_at_one_k_point_ev": 1.838}, "mean_of_all_stacks": {"electron_barrier_ev": 1.577, "hole_barrier_ev": 3.103, "percent_with_a_gap": 100.0}, "partly_crystallised": false, "strongest_bragg_peak_of_the_cations": 0.316, "closest_pair_across_without_hydrogen": {"atoms": "Se–Al", "angstrom": 2.77}, "hydrogens_on_no_anion": 0, "oxygens_with_two_or_more_hydrogens": 0, "quench_ps": 13.8, "structure_from_learned_potential": {"lattice_angstrom": [[11.46, 0.0, 0.0], [-5.73, 9.924, 0.0], [0.0, 0.0, 25.34]], "sites_fractional": [["Mo", 0.1652, 0.6695, 0.0591], ["Se", 0.8316, 0.3354, 0.9934], ["Se", 0.8307, 0.3383, 0.1231], ["Mo", 0.3318, 0.0028, 0.0594], ["Se", 0.9994, 0.6703, 0.9933], ["Se", 0.9981, 0.6694, 0.1238], ["Mo", 0.168, 0.1702, 0.0597], ["Se", 0.8315, 0.8361, 0.9934], ["Se", 0.8325, 0.8372, 0.1242], ["Mo", 0.3327, 0.5029, 0.0604], ["Se", 0.0028, 0.1716, 0.9952], ["Se", 0.9993, 0.169, 0.1237], ["Mo", 0.4972, 0.8346, 0.0597], ["Se", 0.1663, 0.5025, 0.9943], ["Se", 0.1634, 0.5021, 0.1249], ["Mo", 0.499, 0.337, 0.0595], ["Se", 0.1658, 0.0033, 0.994], ["Se", 0.1648, 0.0017, 0.1247], ["Mo", 0.6652, 0.6694, 0.0593], ["Se", 0.3331, 0.3379, 0.9944], ["Se", 0.3327, 0.3361, 0.1253], ["Mo", 0.8333, 0.0031, 0.0586], ["Se", 0.4977, 0.6685, 0.9944], ["Se", 0.4996, 0.6701, 0.1253], ["Mo", 0.6644, 0.1712, 0.0591], ["Se", 0.3326, 0.836, 0.994], ["Se", 0.3313, 0.836, 0.1248], ["Mo", 0.8313, 0.5037, 0.0581], ["Se", 0.4981, 0.17, 0.9938], ["Se", 0.4983, 0.1699, 0.1248], ["Mo", 0.9985, 0.8361, 0.0588], ["Se", 0.6641, 0.5031, 0.9933], ["Se", 0.6662, 0.5034, 0.1245], ["Mo", 0.9986, 0.3365, 0.0593], ["Se", 0.6633, 0.0028, 0.9951], ["Se", 0.6665, 0.0044, 0.1243], ["O", 0.7095, 0.1188, 0.6554], ["Al", 0.1136, 0.2226, 0.6372], ["Al", 0.0011, 0.3606, 0.2671], ["Al", 0.6804, 0.0036, 0.8837], ["Al", 0.8268, 0.9071, 0.3859], ["Al", 0.167, 0.6179, 0.6069], ["O", 0.318, 0.5474, 0.7291], ["Al", 0.0282, 0.662, 0.2815], ["O", 0.7064, 0.7365, 0.5252], ["O", 0.8045, 0.0027, 0.5349], ["Al", 0.5366, 0.3561, 0.3063], ["Al", 0.2625, 0.9101, 0.4337], ["O", 0.9113, 0.8358, 0.3473], ["Al", 0.0608, 0.3863, 0.4684], ["O", 0.5664, 0.2722, 0.6463], ["Al", 0.8512, 0.0598, 0.464], ["Al", 0.1368, 0.4629, 0.7226], ["O", 0.1378, 0.3627, 0.2962], ["O", 0.5438, 0.7304, 0.7829], ["O", 0.8543, 0.5817, 0.6633], ["O", 0.3083, 0.9915, 0.4919], ["O", 0.0103, 0.5169, 0.4625], ["O", 0.548, 0.4311, 0.4819], ["Al", 0.9252, 0.4707, 0.8225], ["Al", 0.5875, 0.95, 0.6512], ["Al", 0.6546, 0.8479, 0.5513], ["Al", 0.9016, 0.815, 0.7667], ["O", 0.6923, 0.0352, 0.2731], ["O", 0.3892, 0.8998, 0.3949], ["O", 0.8305, 0.0598, 0.7312], ["O", 0.6284, 0.1107, 0.3714], ["Al", 0.0273, 0.2496, 0.3577], ["O", 0.8282, 0.3299, 0.7], ["O", 0.2362, 0.4947, 0.4767], ["O", 0.9578, 0.2186, 0.6182], ["O", 0.778, 0.2361, 0.5358], ["O", 0.2336, 0.7413, 0.5043], ["N", 0.033, 0.5336, 0.7611], ["O", 0.0526, 0.2784, 0.7099], ["N", 0.402, 0.3591, 0.273], ["O", 0.3818, 0.5225, 0.3628], ["Al", 0.0539, 0.5925, 0.3981], ["Al", 0.3424, 0.6619, 0.5067], ["Al", 0.0492, 0.6519, 0.5073], ["O", 0.6019, 0.8325, 0.8852], ["O", 0.7854, 0.6152, 0.765], ["O", 0.3759, 0.3135, 0.744], ["Al", 0.3279, 0.9044, 0.5469], ["Al", 0.4065, 0.7331, 0.7475], ["Al", 0.1015, 0.9554, 0.6015], ["Al", 0.1344, 0.1676, 0.5119], ["N", 0.0476, 0.042, 0.6511], ["O", 0.2904, 0.0368, 0.7146], ["N", 0.6628, 0.2993, 0.3056], ["Al", 0.3083, 0.4362, 0.5858], ["Al", 0.8566, 0.8997, 0.6436], ["O", 0.5641, 0.5053, 0.6757], ["O", 0.0568, 0.8045, 0.7588], ["O", 0.5661, 0.1887, 0.7476], ["O", 0.4349, 0.1821, 0.8225], ["Al", 0.8742, 0.2, 0.6823], ["Al", 0.5717, 0.9527, 0.4026], ["O", 0.729, 0.4175, 0.4045], ["O", 0.4875, 0.7842, 0.5385], ["O", 0.9165, 0.262, 0.2142], ["O", 0.0869, 0.393, 0.3995], ["O", 0.9043, 0.8104, 0.5955], ["Al", 0.7791, 0.4557, 0.3377], ["O", 0.6463, 0.6285, 0.4099], ["Al", 0.7971, 0.7099, 0.2967], ["O", 0.6411, 0.5946, 0.8597], ["Al", 0.5952, 0.2398, 0.3923], ["Al", 0.5996, 0.4621, 0.4157], ["O", 0.0593, 0.9965, 0.5342], ["O", 0.2803, 0.7749, 0.7134], ["N", 0.6441, 0.8531, 0.3684], ["O", 0.4783, 0.496, 0.5749], ["Al", 0.4442, 0.2484, 0.4953], ["O", 0.1645, 0.8056, 0.3132], ["O", 0.1938, 0.2654, 0.5695], ["O", 0.2793, 0.2125, 0.4689], ["O", 0.9657, 0.3911, 0.8691], ["Al", 0.9689, 0.2462, 0.8629], ["O", 0.2575, 0.5541, 0.5724], ["O", 0.0499, 0.5364, 0.2472], ["O", 0.4663, 0.0077, 0.6533], ["O", 0.2768, 0.3767, 0.6524], ["O", 0.6986, 0.7826, 0.2689], ["Al", 0.9986, 0.1341, 0.759], ["Al", 0.6299, 0.1269, 0.5045], ["O", 0.711, 0.5223, 0.5764], ["Al", 0.8842, 0.1787, 0.5549], ["O", 0.5077, 0.0368, 0.554], ["O", 0.0872, 0.519, 0.6635], ["Al", 0.2922, 0.3798, 0.3174], ["Al", 0.6992, 0.8639, 0.7441], ["O", 0.2974, 0.741, 0.8038], ["Al", 0.4617, 0.1265, 0.6025], ["O", 0.0939, 0.7646, 0.4156], ["Al", 0.2709, 0.5399, 0.4072], ["Al", 0.6074, 0.2136, 0.8163], ["O", 0.2128, 0.0104, 0.3894], ["O", 0.1103, 0.8497, 0.6561], ["O", 0.4339, 0.8002, 0.2975], ["Al", 0.896, 0.8434, 0.516], ["O", 0.9176, 0.7058, 0.2572], ["N", 0.7951, 0.7986, 0.703], ["Al", 0.2864, 0.1905, 0.398], ["N", 0.8582, 0.0923, 0.8945], ["Al", 0.2874, 0.8941, 0.6632], ["O", 0.7901, 0.8491, 0.8054], ["O", 0.282, 0.0104, 0.5938], ["Al", 0.8842, 0.6384, 0.5913], ["O", 0.8965, 0.2741, 0.3219], ["O", 0.1871, 0.2393, 0.3627], ["Al", 0.079, 0.8616, 0.3614], ["Al", 0.7167, 0.1731, 0.3098], ["O", 0.9353, 0.7103, 0.5136], ["O", 0.6696, 0.0246, 0.4606], ["O", 0.0174, 0.598, 0.5752], ["O", 0.9541, 0.5618, 0.3404], ["N", 0.4684, 0.2998, 0.3788], ["Al", 0.3942, 0.444, 0.7061], ["Al", 0.6505, 0.2173, 0.6874], ["N", 0.9998, 0.2162, 0.4945], ["Al", 0.3117, 0.7916, 0.338], ["O", 0.032, 0.002, 0.7591], ["Al", 0.153, 0.7234, 0.763], ["Al", 0.5586, 0.4071, 0.6122], ["Al", 0.7343, 0.6167, 0.6987], ["Al", 0.5321, 0.6757, 0.3928], ["O", 0.9152, 0.6133, 0.8526], ["Al", 0.7391, 0.5455, 0.8279], ["O", 0.2123, 0.6361, 0.3714], ["Al", 0.6089, 0.8732, 0.2972], ["O", 0.4226, 0.6897, 0.4381], ["O", 0.0596, 0.2387, 0.8123], ["O", 0.9054, 0.0903, 0.3898], ["O", 0.5522, 0.1954, 0.4623], ["O", 0.7357, 0.3864, 0.8209], ["Al", 0.6166, 0.5605, 0.53], ["Al", 0.6353, 0.7379, 0.8408], ["Al", 0.938, 0.5056, 0.6959], ["O", 0.4676, 0.2617, 0.5634], ["O", 0.8713, 0.9112, 0.4534], ["O", 0.693, 0.8879, 0.6201], ["O", 0.553, 0.8576, 0.7091], ["Al", 0.4019, 0.18, 0.7502], ["O", 0.6307, 0.1023, 0.852], ["O", 0.6913, 0.5411, 0.3169], ["O", 0.2814, 0.7915, 0.6056], ["Al", 0.1134, 0.9604, 0.7086], ["H", 0.8462, 0.1714, 0.2231], ["H", 0.3917, 0.3608, 0.2334], ["H", 0.7103, 0.7912, 0.2309], ["H", 0.065, 0.5469, 0.2093], ["H", 0.3069, 0.7211, 0.8398], ["H", 0.8941, 0.0275, 0.8968], ["H", 0.3963, 0.2164, 0.8473], ["H", 0.9321, 0.625, 0.8902]]}, "structure_after_r2scan": {"lattice_angstrom": [[11.46, 0.0, 0.0], [-5.73, 9.924, 0.0], [0.0, 0.0, 25.34]], "sites_fractional": [["Mo", 0.1728, 0.691, 0.057], ["Se", 0.8384, 0.3568, 0.9908], ["Se", 0.8377, 0.3593, 0.122], ["Mo", 0.3392, 0.0232, 0.0572], ["Se", 0.0063, 0.6912, 0.9913], ["Se", 0.0053, 0.6905, 0.1221], ["Mo", 0.1745, 0.1909, 0.0576], ["Se", 0.8385, 0.8569, 0.9911], ["Se", 0.8392, 0.8581, 0.1225], ["Mo", 0.3393, 0.5236, 0.0585], ["Se", 0.0097, 0.1929, 0.9922], ["Se", 0.0071, 0.19, 0.1221], ["Mo", 0.5043, 0.8554, 0.0575], ["Se", 0.1731, 0.5234, 0.9921], ["Se", 0.1702, 0.5234, 0.1231], ["Mo", 0.5063, 0.3577, 0.0574], ["Se", 0.1734, 0.0244, 0.9914], ["Se", 0.1725, 0.023, 0.123], ["Mo", 0.6719, 0.6905, 0.0571], ["Se", 0.3401, 0.3587, 0.992], ["Se", 0.34, 0.3567, 0.1234], ["Mo", 0.8405, 0.0246, 0.0564], ["Se", 0.5036, 0.6881, 0.9921], ["Se", 0.5066, 0.6908, 0.1237], ["Mo", 0.6721, 0.192, 0.057], ["Se", 0.3395, 0.8568, 0.9913], ["Se", 0.3387, 0.8567, 0.1231], ["Mo", 0.8383, 0.524, 0.0563], ["Se", 0.5051, 0.1911, 0.9915], ["Se", 0.5058, 0.1905, 0.123], ["Mo", 0.0058, 0.8579, 0.0569], ["Se", 0.6713, 0.5239, 0.9911], ["Se", 0.6734, 0.5245, 0.1229], ["Mo", 0.0045, 0.3568, 0.0574], ["Se", 0.6703, 0.0232, 0.9925], ["Se", 0.6734, 0.0247, 0.1222], ["O", 0.7081, 0.1144, 0.6565], ["Al", 0.1112, 0.2174, 0.6381], ["Al", 0.9972, 0.355, 0.2676], ["Al", 0.683, 0.0019, 0.8838], ["Al", 0.8236, 0.9003, 0.3862], ["Al", 0.1653, 0.6128, 0.6075], ["O", 0.3177, 0.5441, 0.7299], ["Al", 0.027, 0.6573, 0.281], ["O", 0.705, 0.7319, 0.5263], ["O", 0.8018, 0.9972, 0.5354], ["Al", 0.5332, 0.3507, 0.3062], ["Al", 0.2596, 0.9046, 0.4338], ["O", 0.9086, 0.8294, 0.3472], ["Al", 0.057, 0.3797, 0.4684], ["O", 0.565, 0.2673, 0.6471], ["Al", 0.8489, 0.0539, 0.4643], ["Al", 0.1361, 0.459, 0.7233], ["O", 0.1323, 0.3516, 0.2954], ["O", 0.5429, 0.7267, 0.7844], ["O", 0.8528, 0.5772, 0.6644], ["O", 0.3045, 0.9831, 0.4925], ["O", 0.0066, 0.5111, 0.4625], ["O", 0.5475, 0.4279, 0.4822], ["Al", 0.9251, 0.4668, 0.8235], ["Al", 0.5859, 0.9456, 0.6523], ["Al", 0.652, 0.8428, 0.5522], ["Al", 0.9005, 0.8106, 0.7676], ["O", 0.6887, 0.0284, 0.2732], ["O", 0.3863, 0.8938, 0.3952], ["O", 0.83, 0.0567, 0.7327], ["O", 0.6256, 0.1054, 0.3714], ["Al", 0.024, 0.2429, 0.3578], ["O", 0.8268, 0.3255, 0.7013], ["O", 0.2323, 0.4889, 0.4769], ["O", 0.9558, 0.2141, 0.6186], ["O", 0.7768, 0.2312, 0.5355], ["O", 0.2299, 0.7334, 0.5053], ["N", 0.0328, 0.5295, 0.7621], ["O", 0.0509, 0.2749, 0.7102], ["N", 0.397, 0.3512, 0.2729], ["O", 0.3772, 0.5165, 0.3625], ["Al", 0.0497, 0.5864, 0.3981], ["Al", 0.3395, 0.6557, 0.5071], ["Al", 0.0459, 0.6456, 0.5079], ["O", 0.603, 0.8308, 0.8865], ["O", 0.7835, 0.6104, 0.7661], ["O", 0.3767, 0.3111, 0.7453], ["Al", 0.3262, 0.8979, 0.5474], ["Al", 0.406, 0.7299, 0.7485], ["Al", 0.1001, 0.951, 0.6024], ["Al", 0.1328, 0.1628, 0.5126], ["N", 0.0458, 0.0371, 0.6522], ["O", 0.2891, 0.0338, 0.7158], ["N", 0.6575, 0.2919, 0.3054], ["Al", 0.3066, 0.4308, 0.5868], ["Al", 0.8551, 0.8947, 0.6447], ["O", 0.5629, 0.5008, 0.6764], ["O", 0.0559, 0.8003, 0.7599], ["O", 0.5652, 0.1858, 0.7489], ["O", 0.4341, 0.1796, 0.8238], ["Al", 0.873, 0.1958, 0.683], ["Al", 0.5692, 0.9481, 0.4028], ["O", 0.7262, 0.412, 0.4038], ["O", 0.485, 0.7788, 0.5385], ["O", 0.9076, 0.2623, 0.2141], ["O", 0.0831, 0.3867, 0.3994], ["O", 0.9029, 0.8054, 0.5965], ["Al", 0.7757, 0.4489, 0.3369], ["O", 0.644, 0.6235, 0.4088], ["Al", 0.7944, 0.7035, 0.296], ["O", 0.6402, 0.5906, 0.8613], ["Al", 0.592, 0.2341, 0.3922], ["Al", 0.5977, 0.4574, 0.4156], ["O", 0.0567, 0.9918, 0.5351], ["O", 0.2792, 0.7705, 0.7141], ["N", 0.6412, 0.8481, 0.3687], ["O", 0.4766, 0.4906, 0.5756], ["Al", 0.444, 0.246, 0.4958], ["O", 0.1621, 0.8007, 0.3133], ["O", 0.192, 0.2604, 0.5702], ["O", 0.2784, 0.2079, 0.4696], ["O", 0.9679, 0.3873, 0.8696], ["Al", 0.9733, 0.2438, 0.8622], ["O", 0.2556, 0.5485, 0.5732], ["O", 0.054, 0.5335, 0.2482], ["O", 0.4647, 0.0033, 0.6542], ["O", 0.2757, 0.371, 0.6535], ["O", 0.696, 0.7767, 0.2687], ["Al", 0.999, 0.1309, 0.7593], ["Al", 0.6278, 0.1223, 0.5046], ["O", 0.7095, 0.5173, 0.5772], ["Al", 0.8819, 0.1731, 0.5554], ["O", 0.5064, 0.0325, 0.5544], ["O", 0.0858, 0.5148, 0.6644], ["Al", 0.2877, 0.3728, 0.3176], ["Al", 0.6982, 0.8596, 0.7456], ["O", 0.297, 0.7383, 0.8047], ["Al", 0.4601, 0.1214, 0.6031], ["O", 0.0912, 0.7591, 0.4152], ["Al", 0.2673, 0.5341, 0.4075], ["Al", 0.6062, 0.2105, 0.8177], ["O", 0.2101, 0.005, 0.3897], ["O", 0.1094, 0.8456, 0.6572], ["O", 0.4302, 0.7933, 0.2977], ["Al", 0.8939, 0.8385, 0.5168], ["O", 0.9154, 0.7, 0.2568], ["N", 0.7935, 0.7939, 0.7044], ["Al", 0.2843, 0.1856, 0.3985], ["N", 0.862, 0.0874, 0.8922], ["Al", 0.2859, 0.8892, 0.6638], ["O", 0.7893, 0.8441, 0.8068], ["O", 0.2803, 0.0052, 0.5947], ["Al", 0.8827, 0.6337, 0.5923], ["O", 0.8927, 0.2677, 0.3222], ["O", 0.1843, 0.2339, 0.3635], ["Al", 0.0765, 0.8565, 0.3614], ["Al", 0.713, 0.167, 0.3094], ["O", 0.9336, 0.7057, 0.5138], ["O", 0.6679, 0.0203, 0.4606], ["O", 0.0156, 0.5937, 0.5759], ["O", 0.9511, 0.5558, 0.3397], ["N", 0.4663, 0.2953, 0.379], ["Al", 0.3933, 0.4403, 0.7069], ["Al", 0.6492, 0.2129, 0.6885], ["N", 0.9975, 0.2099, 0.4946], ["Al", 0.3085, 0.7855, 0.3384], ["O", 0.0304, 0.9973, 0.7601], ["Al", 0.1523, 0.7194, 0.7638], ["Al", 0.5571, 0.4021, 0.6129], ["Al", 0.7328, 0.6122, 0.6999], ["Al", 0.5286, 0.6699, 0.3927], ["O", 0.9149, 0.6094, 0.8534], ["Al", 0.7386, 0.542, 0.8293], ["O", 0.2087, 0.6304, 0.3719], ["Al", 0.6052, 0.8664, 0.2973], ["O", 0.4194, 0.6832, 0.4381], ["O", 0.0659, 0.238, 0.812], ["O", 0.9028, 0.0837, 0.3898], ["O", 0.5499, 0.1908, 0.4625], ["O", 0.7357, 0.3831, 0.8222], ["Al", 0.6154, 0.5561, 0.5308], ["Al", 0.6346, 0.7341, 0.8423], ["Al", 0.9366, 0.5011, 0.697], ["O", 0.4664, 0.257, 0.564], ["O", 0.8682, 0.905, 0.4537], ["O", 0.6909, 0.8834, 0.621], ["O", 0.5524, 0.8543, 0.7105], ["Al", 0.4007, 0.1764, 0.7515], ["O", 0.6305, 0.1, 0.8534], ["O", 0.6882, 0.5345, 0.3156], ["O", 0.28, 0.7863, 0.6063], ["Al", 0.1118, 0.956, 0.7095], ["H", 0.8425, 0.1686, 0.2213], ["H", 0.3862, 0.3539, 0.2335], ["H", 0.7107, 0.7904, 0.231], ["H", 0.0848, 0.548, 0.2116], ["H", 0.3083, 0.721, 0.8409], ["H", 0.8973, 0.0218, 0.8911], ["H", 0.3947, 0.2131, 0.8487], ["H", 0.9412, 0.6337, 0.8898]]}, "definitions": "The barrier for holes is the channel's valence edge less the insulator's, and that for electrons is the insulator's conduction edge less the channel's. By our own rule, the glass's valence edge passes over one filled level for every 20 anions, which in oxides usually puts it 0.2 to 0.7 eV under the highest, and with nitrogen can put it further. Its conduction edge passes over up to as many empty levels that are spread over fewer than ten atoms.", "run_times": ["r²SCAN and HSE06 on the channel in our DFT code, 2 runs (3 to 12 atoms): 10 to 58 s each on 16 vCPUs (AMD EPYC).", "melt, quench and vibrations of the glass with PET-MAD, 6 runs (124 atoms): 1,336 to 3,092 s each on 4 vCPUs (AMD EPYC, Intel Xeon).", "r²SCAN relaxation of the glass in our DFT code, 6 runs (124 atoms): 96 to 401 s each on 16 vCPUs (AMD EPYC, Intel Xeon).", "levels of the glass in our DFT code, once with HSE06 and twice with dielectric-dependent PBE0, 6 runs (124 atoms): 102 to 258 s each on 16 vCPUs (AMD EPYC, Intel Xeon).", "melt and quench of the film with PET-MAD, 16 runs (160 atoms): 1,714 to 3,637 s each on 4 vCPUs (AMD EPYC).", "relaxation of the sheet on the film with PET-MAD and D3, 16 runs (196 atoms): 605 to 812 s each on 4 vCPUs (AMD EPYC).", "r²SCAN+rVV10 relaxation of the stack in our DFT code, 16 runs (196 atoms): 85 to 133 s each on 16 vCPUs (AMD EPYC, Intel Xeon)."]}